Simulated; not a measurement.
{"formula": "Cs2Na2IrO4", "space_group": "C2/m", "property": "relaxed structure and formation energy", "method": {"name": "r²SCAN", "program": "dft", "known_error": "On oxides and halides in our tests, it missed measured formation enthalpies by 0.07 eV per atom and volumes by 1% on average. Its competing phases and elements may have used any of our builds. Put on one zero, their energies agreed within 0.13 meV per atom in nine of ten, but about one magnetic run in fifty ended in another state."}, "notes": ["A learned potential took the relaxation's first steps, and DFT finished it. No distortion of lower symmetry was looked for, except any that an order of spins or orbitals brings, so the crystal may be unstable against one.", "The values with spin–orbit coupling rest on a further run, with no atom moved and the spins started along c. All the others leave it out.", "The hull is built from a list of measured and predicted phases of these elements, in the same method. Most of those were relaxed by a learned potential and then loosely by DFT, which in a few left the potential's cell as it was.", "In our tests the cohesive energies of 22 transition metals missed by 0.4 eV per atom on average, and a compound carries its elements' errors in proportion.", "A label such as Cs1 counts that element's sites, in the structure's order.", "The formation energy is relative to bcc Cs, bcc Na, fcc Ir and O₂ molecules.", "Our list of phases has no other structure of this formula, so none was compared.", "Its gap is called direct or indirect in the zone of the magnetic cell, which is twice as large as the crystal's primitive cell and folds its bands.", "With spin–orbit coupling a gap in r²SCAN is usually too narrow, so it needn't be nearer the real one than the gap without.", "The magnetic orders were compared without spin–orbit coupling, which is strong on Ir, and can change which is lowest.", "r²SCAN can choose the wrong magnetic order, or give one to a crystal that really has none."], "caution": "Some of these results are doubtful; see the notes after them.", "values": {"formation_energy_eV_per_atom": -1.396, "energy_above_hull_meV_per_atom": 4, "cohesive_energy_eV_per_atom": 3.84, "band_gap_eV": 0.89, "gap_is_direct": true, "least_direct_gap_eV": 0.89, "density_g_per_cm3": 5.73, "volume_Å3_per_atom": 18.3, "magnetic_order": "antiferromagnetic", "kind_of_order_is_decided_in_this_method": true, "net_moment_μB_per_formula_unit": 0.0, "formation_energy_with_spin_orbit_eV_per_atom": -1.399, "band_gap_with_spin_orbit_eV": 0.73, "dimensions_of_bonding": 3, "is_polar": false, "nearest_neighbours_Å": {"Ir–O": 1.91, "Na–O": 2.34, "Cs–O": 2.92}, "neighbours": {"Cs1": "6 O at 2.92 to 3.39 Å", "Cs2": "7 O at 3.08 to 3.31 Å and 1 Na at 3.13 Å", "Na1": "5 O (1 at 2.34, 2 at 2.36 and 2 at 2.37 Å) [distorted NaO₅ square pyramid]", "Na2": "6 O (2 at 2.41, 2 at 2.44 and 2 at 2.67 Å)", "Ir1 and Ir2": "4 O at 1.91 to 1.92 Å [IrO₄ square]", "O1": "1 Ir at 1.91 Å, 1 Na at 2.41 Å and 4 Cs (1 at 2.93, 2 at 3.04 and 1 at 3.11 Å)", "O2": "1 Ir at 1.92 Å, 2 Na at 2.34 and 2.41 Å and 3 Cs (1 at 2.92 and 2 at 3.08 Å)", "O3": "1 Ir at 1.92 Å, 4 Na at 2.36 to 2.67 Å and 3 Cs (1 at 3.28, 1 at 3.31 and 1 at 3.39 Å)"}, "shortest_distances_of_other_pairs_Å": {"Na–Na": 2.79, "Na–Ir": 3.3, "Cs–Ir": 3.55, "Cs–Cs": 3.62}, "lowest_mixture_of_other_formulas": [{"formula": "Cs3NaIrO4", "space_group": "C2/c", "share_of_atoms": 0.667, "formation_energy_eV_per_atom": -1.381, "structure_is_by_analogy": true}, {"formula": "Na4IrO4", "space_group": "I4/m", "share_of_atoms": 0.333, "formation_energy_eV_per_atom": -1.438, "structure_is_from": "the Materials Project"}], "energy_above_that_mixture_meV_per_atom": 4}, "structure": {"cell": {"a": 11.974, "b": 5.915, "c": 9.6, "beta": 104.26}, "sites": [["Cs", "4i", 0.1636, 0, 0.3628], ["Cs", "4i", 0.1734, 0, 0.7432], ["Na", "4i", 0.2839, 0, 0.0749], ["Na", "4i", 0.4757, 0, 0.8439], ["Ir", "2a", 0, 0, 0], ["Ir", "2d", 0, 0.5, 0.5], ["O", "4i", 0.3759, 0, 0.5932], ["O", "4i", 0.3947, 0, 0.3128], ["O", "8j", 0.1166, 0.2289, 0.0293]], "relaxed_in": "r²SCAN", "before_relaxation": {"source": "a calculated one from the Materials Project", "space_group": "C2/m", "cell": {"a": 12.089, "b": 6.031, "c": 9.765, "beta": 103.98}, "sites": [["Cs", "4i", 0.1669, 0, 0.3638], ["Cs", "4i", 0.1702, 0, 0.7414], ["Na", "4i", 0.2834, 0, 0.0742], ["Na", "4i", 0.4739, 0, 0.8404], ["Ir", "2a", 0, 0, 0], ["Ir", "2d", 0, 0.5, 0.5], ["O", "4i", 0.3751, 0, 0.5928], ["O", "4i", 0.3952, 0, 0.3141], ["O", "8j", 0.1167, 0.2274, 0.0305]]}}, "notes_on_the_results": {"notes": ["Through its 5 O, Na1 shares a face with 1 Na, edges with 3 Na and 1 Ir, and corners with 4 Na (Na–O–Na 139 to 147°) and 3 Ir. Through its 6 O, Na2 shares faces with 2 Na, edges with 1 Na and 3 Ir, and corners with 4 Na (Na–O–Na 139 to 147°). Through its 4 O, Ir1 shares edges with 6 Na, and corners with 4 Na. Through its 4 O, Ir2 shares edges with 2 Na, and corners with 2 Na. That count leaves out Cs.", "The relaxed crystal is itself among the listed phases, one from the Materials Project, and the Materials Project or the COD lists a sample in its space group.", "Its band edges weren't searched for again with spin–orbit coupling, so its gap with that may be too wide.", "Without a U, the gap in r²SCAN of a compound with moments on an open d shell can be several times too narrow."]}, "run_times": {"relaxation_and_ground_state": ["r²SCAN single point, 2 runs (18 atoms): 14 s (64 k-points, light settings) and 19 s (30 k-points, spin-polarised) on 4 vCPUs (AMD EPYC).", "r²SCAN single point, 14 runs (spin-polarised): from 11 s (18 atoms, 64 k-points, light settings) to 48 s (36 atoms, 72 k-points) on 16 vCPUs (AMD EPYC), summing to 5.4 min.", "r²SCAN relaxation (18 atoms, 64 k-points, spin-polarised, 5 steps): 20 s on 16 vCPUs (AMD EPYC).", "r²SCAN single point with band energies, 3 runs (36 atoms, spin-polarised): from 27 s (24 k-points, bands at 10 k-points) to 2.4 min (72 k-points, bands at 149 k-points) on 16 vCPUs (AMD EPYC), summing to 4.9 min.", "r²SCAN+SOC single point with band energies (36 atoms, 24 k-points, bands at 10 k-points): 6.9 min on 16 vCPUs (AMD EPYC).", "Together these used 4.7 vCPU-hours."]}}